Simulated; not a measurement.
{"formula": "Sr3MoO6", "space_group": "R-3", "property": "relaxed structure and formation energy", "method": {"name": "r²SCAN", "program": "dft", "known_error": "On oxides and halides in our tests, it missed measured formation enthalpies by 0.07 eV per atom and volumes by 1% on average. Its competing phases and elements may have used one too. Put on one zero, their energies agreed within 0.13 meV per atom in nine of ten, but about one magnetic run in fifty ended in another state."}, "notes": ["A learned potential took the relaxation's first steps, and DFT finished it. No distortion of lower symmetry was looked for, except any that an order of spins or orbitals brings, so the crystal may be unstable against one.", "The hull is built from a list of measured and predicted phases of these elements, in the same method. Most of those were relaxed by a learned potential and then loosely by DFT, which in a few left the potential's cell as it was.", "In our tests the cohesive energies of 22 transition metals missed by 0.4 eV per atom on average, and a compound carries its elements' errors in proportion.", "A label such as Mo1 counts that element's sites, in the structure's order.", "The formation energy is relative to fcc Sr (ferromagnetic in r²SCAN, unlike the real metal; the moments lower that metal by about 8 meV per Sr atom), bcc Mo and O₂ molecules.", "The gap in r²SCAN is typically 20 to 30% too narrow, by our tests."], "values": {"formation_energy_eV_per_atom": -2.845, "energy_above_hull_meV_per_atom": 27, "cohesive_energy_eV_per_atom": 5.65, "band_gap_eV": 2.91, "gap_is_direct": true, "least_direct_gap_eV": 2.91, "density_g_per_cm3": 4.74, "volume_Å3_per_atom": 15.93, "magnetic_order": "none", "dimensions_of_bonding": 3, "is_polar": false, "nearest_neighbours_Å": {"Mo–O": 1.93, "Sr–O": 2.46}, "neighbours": {"Sr": "6 O at 2.46 to 2.58 Å", "Mo1": "6 O at 1.93 Å [MoO₆ octahedron]", "Mo2": "6 O at 1.94 Å [MoO₆ octahedron]", "O1": "1 Mo at 1.93 Å and 3 Sr (2 at 2.48 and 1 at 2.49 Å)", "O2": "1 Mo at 1.94 Å and 3 Sr (1 at 2.46, 1 at 2.50 and 1 at 2.58 Å)"}, "shortest_distances_of_other_pairs_Å": {"Sr–Mo": 3.41, "Sr–Sr": 3.61}, "lowest_mixture_of_other_formulas": [{"formula": "SrMoO4", "space_group": "I4_1/a", "share_of_atoms": 0.6, "formation_energy_eV_per_atom": -2.772, "structure_is_from": "the Materials Project"}, {"formula": "SrO", "space_group": "Fm-3m", "share_of_atoms": 0.4, "formation_energy_eV_per_atom": -2.976, "structure_is_from": "the Materials Project"}], "energy_above_that_mixture_meV_per_atom": 8}, "structure": {"cell": {"a": 9.817, "c": 11.451}, "sites": [["Sr", "18f", 0.0411, 0.2698, 0.2052], ["Mo", "3a", 0, 0, 0], ["Mo", "3b", 0, 0, 0.5], ["O", "18f", 0.0259, 0.1709, 0.9014], ["O", "18f", 0.0255, 0.1763, 0.4069]], "relaxed_in": "r²SCAN", "before_relaxation": {"source": "a calculated one from the Alexandria database", "space_group": "R-3", "cell": {"a": 9.922, "c": 11.591}, "sites": [["Sr", "18f", 0.0405, 0.2688, 0.2056], ["Mo", "3a", 0, 0, 0], ["Mo", "3b", 0, 0, 0.5], ["O", "18f", 0.0259, 0.1718, 0.9007], ["O", "18f", 0.0272, 0.1782, 0.4067]]}}, "notes_on_the_results": {"notes": ["Through its 6 O, Sr shares edges with 4 Sr and 2 Mo, and corners with 4 Sr (Sr–O–Sr 110 to 119°) and 2 Mo. Through its 6 O, each Mo shares edges with 6 Sr, and corners with 6 Sr.", "The crystal lies 27 meV per atom above another structure of this formula, one built by analogy with a form of Sr₃WO₆, in space group P1. That structure has a formation energy of −2.873 eV per atom and 14.2 Å³ per atom, and is listed with 60 atoms in its primitive cell. On its own mesh of k-points, that structure's gap is 2.6 eV in r²SCAN.", "The relaxed crystal is itself among the listed phases, one from Alexandria.", "No moments survive from a start with parallel spins.", "The band gap is direct, at the zone-boundary point k = (0.5, 0.5, 0). The valence bands are as high at a point near k = (0.1, 0.24, 1), to within 0.01 eV. Here k is in the reciprocal axes of the conventional cell."]}, "run_times": {"relaxation_and_ground_state": ["The learned potential PET-MAD, first guess at the structure, which DFT may not use (20 atoms): 13 s on 4 vCPUs (AMD EPYC).", "r²SCAN single point (20 atoms, 32 k-points, spin-polarised): 14 s on 4 vCPUs (AMD EPYC).", "r²SCAN single point (20 atoms, 128 k-points): 8 s on 16 vCPUs (AMD EPYC).", "r²SCAN relaxation (20 atoms, 32 k-points, 4 steps): 6 s on 16 vCPUs (AMD EPYC).", "r²SCAN single point with band energies, 2 runs (20 atoms, 32 k-points): 9 s (bands at 55 k-points) and 9 s (bands at 48 k-points) on 16 vCPUs (AMD EPYC).", "r²SCAN single point with band energies (20 atoms, 32 k-points, bands at 19 k-points): 12 s on 4 vCPUs (AMD EPYC).", "Together these used 11 vCPU-minutes."]}}